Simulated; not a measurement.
{"formula": "RhSn2", "space_group": "I4/mcm", "property": "relaxed structure and ground state", "method": {"name": "PBE", "program": "dft", "in_general": "The crystal is relaxed with density functional theory in a plane-wave PAW code, using PBE, a GGA functional, with spin. DFT starts from a learned potential's guess (PET-MAD or PET-OMat) where that lies near the starting structure, and from the starting structure too where the guess goes far. A few collinear magnetic orders are tried wherever a moment survives, and the relaxation keeps the starting symmetry unless such an order lowers it. All this is at 0 K, for perfectly ordered crystals, without zero-point energy, spin–orbit coupling, a Hubbard U or long-range dispersion forces."}, "structure": {"cell": {"a": 6.495, "c": 5.761}, "sites": [["Rh", "4a", 0, 0, 0.25], ["Sn", "8h", 0.1624, 0.6624, 0]], "relaxed_in": "PBE", "starting_structure": "a measured one from the Crystallography Open Database", "before_relaxation": {"space_group": "I4/mcm", "cell": {"a": 6.41, "c": 5.656}, "sites": [["Rh", "4a", 0, 0, 0.25], ["Sn", "8h", 0.1605, 0.6605, 0]]}}, "values": {"volume_Å3_per_atom": 20.25, "density_g_per_cm3": 9.3, "formation_energy_eV_per_atom": -0.382, "band_gap_eV": 0.0, "magnetic_order": "none"}, "measured": ["Measured at an unlisted temperature: a = 6.410 Å and c = 5.656 Å (Havinga et al., Journal of the Less-Common Metals 27, 169, 1972; COD 1523795). The relaxed volume is 4.6% larger. In the measured cell, the relaxed fractional coordinates put every atom within 0.02 Å of its measured place."], "notes_on_the_results": {"notes": ["Relaxed RhSn₂: space group I4/mcm, 6 atoms in the primitive cell, 20.25 Å³ per atom, 9.30 g/cm³", "Neighbours: Rh has 8 Sn at 2.83 Å and 2 Rh at 2.88 Å. Sn has 4 Rh at 2.83 Å and 11 Sn at 2.98 to 3.57 Å.", "Formation energy: −0.382 eV per atom, from fcc Rh (space group Fm-3m) and grey Sn (space group Fd-3m).", "Magnetism: no moments. No lower state came from starting with parallel spins.", "Band gap (PBE): none, so it is a metal. The density of states at the Fermi level, averaged over about 0.1 eV, is 0.42 per eV per atom."]}, "run_times": {"this_calculation": ["PBE single point, 5 runs (6 atoms): from 4 s (72 k-points, spin-polarised) to 6 s (9×9×9 k-mesh) on 4 vCPUs (AMD EPYC), summing to 25 s.", "PBE relaxation (6 atoms, 7×7×7 k-mesh, 5 steps): 7 s on 4 vCPUs (AMD EPYC).", "PBE single point with band energies (6 atoms, 360 k-points, bands at 163 k-points): 9 s on 4 vCPUs (AMD EPYC).", "Together these used 2.7 vCPU-minutes."]}}